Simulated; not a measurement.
{"formula": "CuAlSe2", "space_group": "I-42d", "property": "barrier to an ion's migration", "of": {"ion": "Cu", "charge": 1, "mechanism": "interstitial", "path": "the easiest that leads in all three directions"}, "method": {"name": "r²SCAN in a supercell, on paths from nudged elastic bands in the learned potential PET-MAD", "program": "The DFT code, with UPET 0.3.1 and ASE 3.30 for the paths", "known_error": "For insulators' own interstitials we have compared only four barriers with measurements, and plain r²SCAN was 0.2 to 0.4 eV too low for F in three fluorites, and 0.06 for Ag in AgBr."}, "notes": ["The barrier is the least energy, above the lowest form of one isolated interstitial, at which the hops that were found join into one network in three directions. The energy to make the interstitial, its binding to other defects, and zero-point motion are left out.", "The supercell has 64 atoms and repeats every 11.2 Å, with the crystal's lattice held. The interstitial is made by adding Cu⁺, against a uniform background charge, so no polaron goes with it.", "The potential's own values and the hops' lengths come from structures that the learned potential PET-MAD relaxed and DFT didn't. The potential was trained on r²SCAN, and has no notion of charge.", "Fixed settings of the search for hops, unless a run says otherwise: BFGS relaxes the defect's forms to 0.015 eV/Å or for 150 steps, whichever comes first. A band starts with 5 to 9 images between its ends, and has springs of 1 eV/Å² and the improved tangent. FIRE moves it to 0.3 eV/Å or for 25 steps, and then, with its top image climbing and looser limits for the others, to 0.04 eV/Å or for 80 steps. A band that passes a resting place is split there. A top image that hasn't settled is then moved on its own, by BFGS. A hop is given up if its ends relax to other places, if over 0.12 eV/Å is left on its top image, or if an atom jumps over 2.2 Å between images. In a larger cell BFGS relaxes each form and saddle to 0.01 eV/Å or for 110 steps, with a saddle kept from moving along its band. Any band still running 120 minutes into the search is stopped, and so is any relaxation at 180 minutes.", "Fixed settings of DFT's correction of a hop: it takes up to 10 quasi-Newton steps, which start from the potential's force constants and move no atom over 0.2 Å. They end once the next is predicted to change the energy by under 0.02 eV, or 0.06 after the last that is allowed, and that change is added. A saddle whose first forces reach 0.15 eV/Å (rms) is also tested by a step off it, if any step is left.", "The remaining notes are on the crystal's structure and ground state.", "r²SCAN puts Cu's and Ag's filled d levels too high, so such a compound's gap is typically 0.6 to 1.1 eV too narrow, and can close."], "caution": "Some of these results are doubtful; see the notes after them.", "structure": {"cell": {"a": 5.595, "c": 11.049}, "sites": [["Cu", "4a", 0, 0, 0], ["Al", "4b", 0, 0, 0.5], ["Se", "8d", 0.2526, 0.25, 0.125]], "relaxed_in": "r²SCAN", "starting_structure": "a measured one from the Crystallography Open Database"}, "values": {"barrier_in_all_three_directions_eV": 0.22, "hops_calculated_in_DFT": [{"between": "form C and form B", "atoms_move_by_Å": [1.4, 1.0], "saddle_above_the_lowest_form_eV": 0.22}, {"between": "form C and form B", "atoms_move_by_Å": [1.35, 0.94], "saddle_above_the_lowest_form_eV": 0.22}], "energy_above_the_lowest_form_eV": {"form A": 0.0, "form C": 0.11, "form B": 0.22}, "by_the_learned_potential_alone": {"barrier_in_all_three_directions_without_size_correction_eV": 0.29, "energies_along_the_limiting_hop_without_size_correction_eV": [0.24, 0.26, 0.29, 0.29, 0.27, 0.24, 0.22], "limiting_hop_bows_by_Å": 0.0}}, "ground_state": {"method": "r²SCAN", "program": "dft", "energy_above_hull_meV_per_atom": 0, "magnetic_order": "none"}, "notes_on_the_results": {"notes": ["As the potential relaxes it in this supercell, without DFT, the interstitial can rest in several forms. Form A is at (0.00, 0.00, 0.75), with 4 Se at 2.48 to 2.53 Å and 3 Al at 2.82 to 2.91 Å. Form B, which is 0.22 eV higher, is a pair of Cu atoms 2.41 Å apart, in place of one on a site of Cu. Form C, which is 0.23 eV higher, is at (0.25, 0.29, 0.38), with 2 Al at 2.64 Å, 6 Se at 2.68 to 2.98 Å and 2 Cu at 2.39 Å.", "The limiting hop runs uphill nearly all the way, so the barrier is the interstitial's own energy at its upper end, from which it has next to no barrier against falling back. For the lowest interstitial, the limiting saddle, 1 of the other forms and the other saddle, DFT's energy is that of a structure which the potential relaxed and DFT didn't, since DFT's forces on it were already small.", "The barrier isn't corrected for the strain between the defect and its periodic copies, which is often worth 0.1 eV. The potential's correction, from a cell of 320 atoms (20.9 Å), wasn't applied, since not every form and saddle could be followed into that cell.", "Where the potential has the limiting hop's saddle, the Cu that moves farthest has 3 Se at 2.31 to 2.42 Å, 1 more Se at 3.19 Å and 2 Al at 3.36 to 3.47 Å (of the other atoms the nearest is Cu, at 2.37 Å). On the site that it leaves, its nearest Se are 4 at 2.42 Å. If its nearest Se at the saddle had stayed where they are in the perfect crystal, they would be 2.18 to 2.35 Å away.", "On the potential's interstitial and saddle, r²SCAN found forces of 0.03 eV/Å (rms), so small that the energy to be gained by relaxing was only estimated.", "The easiest path, which crosses the crystal along a, or along a like direction in a separate row, takes 0.11 eV with a size correction, by a calculation that rests partly on structures which only the potential relaxed.", "In the supercell the potential has 0.24 eV for the saddle that limits its own easiest path, and on the same structures, with no atom moved, a second potential, PET-OMat, has 0.10 eV.", "The search follows a limited number of forms and hops, and can miss a lower path. Of 7 candidate hops, 3 were followed to a saddle."]}, "run_times": {"this_property": ["The learned potential PET-MAD, relaxations and nudged elastic bands for an interstitial's hops (65 atoms, at least 3 paths, minima and saddles relaxed again with 321 atoms): 2.4 min on 16 vCPUs (Intel Xeon).", "The learned potential PET-MAD, finite-difference Hessian to precondition DFT's steps, 5 runs (65 atoms): 52 to 67 s each on 4 vCPUs (AMD EPYC), summing to 4.8 min.", "r²SCAN single point, 6 runs (65 atoms, 1 k-point, charged cell): 28 to 33 s each on 4 vCPUs (AMD EPYC), summing to 3.1 min.", "Together these used 70 vCPU-minutes."]}}